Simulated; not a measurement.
{"formula": "Sr6SnO8", "space_group": "Fm-3m", "property": "point defect", "of": {"defect": "Sb on Sn's site"}, "method": {"name": "HSE06 supercell at one k-point, with the atoms held where r²SCAN left them after a search in PBEsol, and corrected for its size", "program": "VASP 6.6.1, with our DFT code for the band gap and the permittivities, and pydefect 0.10.1 for the correction"}, "notes": ["Charges from +1 to −1 were calculated, in a supercell of 60 atoms whose images lie 10.1 Å apart. There, at one mean-value k-point, away from Γ, VASP relaxed ten defect structures with PBEsol, and then, with r²SCAN, the best at each charge that the defect held. A relaxation stops, often at its first step in the second functional, once it is predicted to gain under 4 meV more in the first or 8 meV in the second, and that gain is counted. One that runs out of steps may have up to 50 meV left. The size correction (after Kumagai and Oba) uses a static permittivity of 12.1.", "VASP then ran HSE06 on three of the defect's structures and on the perfect cell, with the atoms held. Those are the states that were stable in r²SCAN or might become so, and the hybrid hasn't tested any other charge. The valence-band top is the perfect cell's highest level, moved by r²SCAN's step from its k-point to the true top, and the gap of 4.0 eV is HSE06's by our DFT code. These values leave out spin–orbit coupling, which hardly changes the ground state's gap.", "Only the nearest neighbours are listed, so longer bonds may be left out.", "The remaining notes are on the crystal's structure and ground state.", "The gap in r²SCAN is typically 20 to 30% too narrow, by our tests."], "caution": "Some of these results are doubtful; see the notes after them.", "structure": {"cell": {"a": 10.135}, "sites": [["Sr", "24d", 0, 0.25, 0.25], ["Sn", "4a", 0, 0, 0], ["O", "8c", 0.25, 0.25, 0.25], ["O", "24e", 0.2105, 0, 0]], "relaxed_in": "r²SCAN", "starting_structure": "a calculated one, made by putting other elements into a structure from the Materials Project or the Crystallography Open Database and relaxing it with the learned potential PET-OMat"}, "values": {"host_band_gap_eV": 3.97, "stable_charges": null, "transition_levels": [{"charges": "+1/-1", "above_valence_band_eV": null, "below_conduction_band_eV": null}]}, "ground_state": {"method": "r²SCAN", "program": "our DFT code", "energy_above_hull_meV_per_atom": 31, "magnetic_order": "none"}, "notes_on_the_results": {"notes": ["As the Fermi level rises through the gap, the defect's charge seems to go from +1 to −1. (+1/−1) isn't settled: at a charge of 0, the study in r²SCAN, with self-interaction taken out, traps its electron, and the hybrid binds it less than that study does, and by under 0.6 eV if at all, on a structure from that study. Whatever that state's energy, the charges +1 and −1 cross 3.85 eV above the valence-band top and 0.11 eV below the conduction-band bottom, so the donor level is at least that deep. The charge of −1 may not be stable at all, since the state at a charge of 0 may lie lower.", "Counting from the valence-band top, the study from r²SCAN's energies, in the same gap, has (+1/0) at 3.52 eV. That study's energy at a charge of 0 isn't plain r²SCAN's, whose self-interaction tends to spread a carrier. The trapped electron's energy is taken from its orbital, as calculated in the same structure without that carrier. Not all of that study's levels are settled.", "At a charge of +1, it has 6 O at 2.03 Å, where Sn had 6 O at 2.13 Å. At a charge of −1, it has 6 O at 2.27 to 2.34 Å, where Sn had 6 O at 2.13 Å.", "With self-interaction taken out, the study in r²SCAN traps an electron 0.44 eV from the conduction-band bottom, at a charge of 0. Methods can differ by half an eV or more on such a carrier, even on one structure.", "These further numbers aren't settled. A state at a charge of 0 isn't counted, since a carrier is bound less than in r²SCAN with its self-interaction taken out. If it is counted, then by HSE06's own states, at +1, 0 and −1, (+1/0) lies 0.16 eV inside the conduction band.", "No starting structure put a second electron into the first one's distortion, so a state with two may lie lower than any here, which would deepen its level or add one.", "HSE06 often makes so wide a gap too narrow, by a few tenths of an eV or, in the widest, by over 2 eV, so levels may lie further from one edge or both than is given, and one just inside the true gap may be missed."], "on_the_method": {"known_error": "Twenty donors' levels were 0.13 eV from measured ones on average, but the eight deeper than 0.1 eV were 0.3 off and the worst 1.2."}}, "run_times": {"this_property": ["Our DFT code, r²SCAN single point (15 atoms, 4×4×4 k-mesh): 11 s on 4 vCPUs (Intel Xeon 6975P-C).", "Our DFT code, HSE06 single point (15 atoms, 4×4×4 k-mesh): 19 s on 16 vCPUs (Intel Xeon 6975P-C).", "Our DFT code, r²SCAN single point with band energies (15 atoms, 4×4×4 k-mesh, bands at 4 k-points): 7 s on 4 vCPUs (Intel Xeon Platinum 8488C).", "Our DFT code, r²SCAN DFPT Γ-point phonons, permittivity and Born charges with their ground state (15 atoms, 4×4×4 k-mesh, further k-points of its own for the field's response): 35 s on 16 vCPUs (AMD EPYC).", "pydefect, finite-size charge corrections, 15 runs: 2 to 4 s each on 4 vCPUs, summing to 45 s.", "Its runs, timed or not, include those on the perfect crystal, and the semilocal search for the defect's structures."]}}